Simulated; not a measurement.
{"film": "NiAl", "face": "NiAl(110)", "precursor": "Ni(CH2CHCH2)2", "co_reactants": ["Al(CH3)3", "H2"], "about": "A calculated cycle of thermal atomic layer deposition (ALD), in growth on one face of the film itself, so it says nothing of nucleation on another material. Its values are calculated, and use a measurement only where they say so. The precursor and the process may never have been tried, and volatility wasn't calculated. * marks an adsorbed species, (g) a gas and (s) a solid. Formulas show which atoms are joined, and no multiple bonds.", "caveat": "In rev-vdW-DF2's tests of this slab with Cl, CO and an adatom, a finer k-mesh than the energies' moved an energy of adsorption by up to 0.02 eV (1.2%), a wider cell (where the site was the same) by 0.01 eV (1.1%), and more held layers by 0.04 eV (2.9%), where the percentages are of those energies' mean size.", "series": ["Thermal ALD on NiAl(110) with Al(CH3)3 and then H2, in which the metal's precursor changes", "Thermal ALD on NiAl(110) from Ni(CH2CHCH2)2, in which the co-reactant changes", "Thermal ALD from Ni(CH2CHCH2)2 and Al(CH3)3 and then H2, in which the film or its face changes"], "conditions": "Ni(CH2CHCH2)2 at 10 Pa for 2 s, then Al(CH3)3 at 100 Pa for 10 s, then H2 at 100 Pa for 10 s, each followed by 5 s in vacuum. Single Al(CH3)3 units are in equilibrium with larger molecules, which are taken to land as such units with no barrier.", "method": {"slab": "The slab was cut from the crystal at rev-vdW-DF2's lattice (a = 2.881 Å), and is 6.2 Å thick, with its lowest 50% of atoms held and Al and Ni outermost. In rev-vdW-DF2 it had the lowest surface energy of 8 endings of 5 low-index faces that aren't polar, each in its smallest cell, at chemical potentials midway between those of the film's equilibria with its two neighbouring solids.", "dft": "Plane-wave PAW DFT in our DFT code. Each adsorbed fragment and each step was calculated alone on a slab about 11 to 14 Å wide. Learned potentials proposed poses and paths, and rev-vdW-DF2 gave the structures and the adsorbates' harmonic vibrations. r²SCAN+rVV10, optB88-vdW and RPBE are single points on those. optB88-vdW is close kin to rev-vdW-DF2, so their agreement shows little. RPBE has no dispersion, and can leave a molecule unbound on those structures, which acts as a false barrier to its landing, so its kinetics means little for bulky precursors.", "network": "The steps were listed by rule: the loss of each ligand, the scissions of small fragments, chosen transfers of H and of ligands, and the ways to volatile products. A step outside that list may be faster. A metal complex or silane that any of our cycles doses is taken only in the pose in which it lands, even where a step makes it on the face. Some have a form that is lower by 0.2 to about 2 eV, so such a step can be far too slow. A larger ligand breaks down only by the one or two routes that a rough search with the learned potential PET-MAD found easiest, and takes H in one order. That choice matters: for one Ru precursor, adding other cycles' carbon fragments cut the growth 7 to 600 times, and the precursor's own deposition thousands of times. The co-reactant by itself runs on all this cycle's steps, which depend on the precursor's ligands, so its own deposit, and whether growth counts as self-limited, can differ greatly between cycles on one face.", "rates": "Harmonic transition-state theory, on the adsorbates' own modes less a saddle's lowest, with those under 50 cm⁻¹ raised to that, and ideal gases with their full entropy. There's no tunnelling, and equivalent paths count once. Diffusion and a molecule's landing in its adsorbed state are assumed to have no barrier. An atom joins or leaves a solid, with no barrier, as a bare adatom. On a flat face a lone one usually lies well above the solid, so the last ligand may leave more easily at a real step or island. A metal atom can also do so with one of the face's O, as at a kink, and in a further run with one halogen. Either can give etching, which may or may not be real. Where DFT's layers of a compound film's own elements, or of Al or Zn, gather into islands, atoms also pass straight between those and the solids, which can speed etching as well as growth, though a step's values are a lone adatom's. Other atoms first have to leave theirs.", "simulation": "Our own mean-field rate equations, with 15 sites a nm² and nothing fitted to measurements, ran from the clean face for up to 100 cycles. Residues can go on building up for thousands, so even a growth that isn't marked as still changing may later fall, or stop. By-products never return, one with a metal, Si or B but no C or H leaves no faster than its vapour pressure in that functional allows (where it isn't also a reactant, and the calculated solids and 100 Pa of O2 can make it up; RPBE's is often many powers of ten above the others', and can give false etching), and the face keeps its structure. In a cycle, residues stay on top and block the face, and a solid that their chemical potentials favour is only noted. The precursor was also run by itself, on the steps that all its cycles on this face share, and once more with its metal's carbides, nitrides, oxides and phosphides free to grow and one atomic layer of the film within reach. Any carbon of its own can also become graphite, with no barrier, in a third such run, and in no other. In those three its own O, and its N except on a nitride, are crowded as its other fragments are. No other solid has a surface of its own, so the model can miss the growth of an oxide that ends a real window. The cycles ended sooner only where they repeated exactly, or were very slow to integrate. Any others are marked as still changing if their deposit varied by over 5% plus 0.005 atoms a nm² in the last 30, unless they swing. A swing's mean can depend on the time steps. The metal and each calculated compound of the film's two elements can grow, with no barrier to nucleation or to mixing, though a bare metal atom reaches a compound only through its pure solid, and one atomic layer of the earlier film can react in each cycle, or in the whole of a reactant's run by itself. Many windows rest on that depth. Bare foreign adatoms that are under 1e-20 a site name no solid, unless the face also holds islands of them, or bare carbon chains.", "crowding": "A fragment's binding weakens as in DFT's layers of it, or of one with the same two or more atoms other than H, and steeply beyond the densest, which a small cell can make too sharp for a large ligand. Any other, and NH3, is raised by the layer's spreading pressure times its van der Waals footprint, and if it's volatile by at most its binding. Any attraction in DFT's layers is left out, unless single atoms gather into islands. A gas with a calculated vapour pressure counts as volatile above 1e-4 Pa, a sharp switch that can itself start or stop the growth. Only this cycle's own layers lend their curves, so another cycle on this face may crowd the same fragment differently. A molecule that may lie on top of the layer takes almost no room, so one that evaporates slowly can pile up past a layer. A metal complex's saddle is raised as its reactants are, and any other by the mean of its two sides. There are no hydrogen bonds between unlike species, so NH3 and H2O are hindered too much. In 5678 of our rev-vdW-DF2 calculations of a fragment or a saddle in a layer of another, made after this rule was chosen, the mean rise was 0.52 eV, and 0.80 eV by this rule, whose mean error was 0.50 eV (77% of the rises' mean size). 40% of those layers were of O, CO, Cl or F, and 75% on pure metals. A full layer can jam, since a step's products need their whole size in it, which can give a false lack of growth. Growth can be very sensitive to those sizes: making one residue 7% smaller cut one cycle's a hundredfold, and giving fragments that differ only in H their own sizes, in place of one, moved some onsets by over 200 K, in several functionals alike. The model also assumes that H crowds only H, that bare metal atoms crowd only each other, that a co-reactant's own O, N, halogen, Si, B, Al or Zn species crowd only each other (but for O beside a halide or oxide precursor), and that all the rest crowd each other. In DFT's layers those groups do crowd each other. The assumption stands in for a real layer's defects and for reactions on top of it, so the groups' amounts can add up to more than a real face holds. One further run has a single group. Where a layer was calculated in two cells, and its lone fragment binds more strongly in the wider one than in the narrower, that gain is left out, as is any smaller repulsion."}, "checks_against_measurements": ["This model missed our pass mark against published processes (70% of each outcome right, and temperatures within 50 K, better than guessing their median and 75% in order). So did an earlier version, whose cases guided its changes. It ran at its own doses, on flat faces, and is fitted to no case, but wasn't built blind to any. Growth counted, self-limited or not, at any temperature that the paper tried, unless one foreign solid stayed favoured. The figures are rev-vdW-DF2's. Its new cases are too few for a pass. Of 6 processes that grew the metal, it grew it in 3, but all of those are just old cases with one more dose. In 6 that grew an oxide or a nitride, it grew no metal, but nothing else either. For 7 precursors, its temperatures of decomposition were a mean 219 K from the published ones (42% of the absolute temperature; +162 K with its sign), or 120 K (23%; +40 K) if their carbon can become graphite, against 85 K for guessing their median. Many of the published ones are only upper bounds, and one is disputed. On the old cases, which are no test of the changes, it grew the metal in 19 of the 24 that did (RPBE in 4, and rev-vdW-DF2 in 2 if every adsorbate crowds every other), and wrongly in 3 of the 11 that didn't. It was off by 78 K (16%; +58 K) in 18 lowest reported temperatures of growth, against 47 K for guessing, and by 267 K (50%; +255 K) in 8 of decomposition, or 126 K (24%; +37 K) with graphite, against 86 K. Temperatures outside 50 to 650 °C count as those ends, and without graphite 9 of the 15 precursors didn't decompose below 650 °C. Most of the processes that grew the metal burn the ligands of Ru, Rh or Ir, and none confirms the model's growth from a chloride, or of a silicide or an aluminide.", "Against the tabulated enthalpies of 26 whole reactions of 12 precursors (halides, carbonyls and RuO₄), for each molecule of precursor, the mean absolute error was 1.57 eV (47% of the mean size) in rev-vdW-DF2, 1.59 (47%) in r²SCAN+rVV10, 1.94 (57%) in optB88-vdW and 1.76 (52%) in RPBE. Every one was too far uphill in every method, so the methods' spread doesn't show this error. VASP repeated three of them in all but RPBE, and was a further 0.05 to 0.36 eV uphill (2% to 13% of the error). In rev-vdW-DF2, 93 differences between them of over 0.3 eV (5.1 on average) were 15% off, and 95% had the right sign. So rev-vdW-DF2 missed our pass mark (0.5 eV and 15%). For 3 that burn two precursors' ligands, the mean absolute error was 5.53 eV (8.9% of the mean size) in rev-vdW-DF2, 4.46 (7.1%) in r²SCAN+rVV10, 5.67 (9.1%) in optB88-vdW and 4.88 (7.8%) in RPBE. So rev-vdW-DF2 missed our pass mark (the same).", "Against 15 barriers of small molecules on Ru, Rh, Ir and NiAl, derived from measurements (three are those of functionals that match molecular beams, one of them RPBE), the mean absolute error was 0.41 eV (46% of the mean size) in rev-vdW-DF2, 0.50 (55%) in r²SCAN+rVV10, 0.35 (39%) in optB88-vdW and 0.16 (18%) in RPBE. On average rev-vdW-DF2 put the 7 from the gas 0.56 eV (77%) too low, the 5 splittings on the surface 0.29 eV (31%) too low and the 3 recombinations 0.28 eV (22%) too high. In rev-vdW-DF2, 29 differences between them of over 0.2 eV (0.87 on average) were 58% off, and 86% had the right sign. So rev-vdW-DF2 missed our pass mark (0.2 eV and 25%, with differences under 50% off and 85% right in sign). RPBE met it. Trends between faces are barely tested. No measured case had a halogen, a precursor or a large ligand, or was on Mo or a silicide.", "Against 9 binding energies of H, O and small molecules on Ru, Rh and Ir, derived from measurements, the mean absolute error was 0.33 eV (29% of the mean size) in rev-vdW-DF2, 0.49 (43%) in r²SCAN+rVV10, 0.33 (29%) in optB88-vdW and 0.29 (25%) in RPBE. In rev-vdW-DF2, all of them were too strong. RPBE's error is mostly that of NH₃ and two alkanes, which it binds too weakly or not at all. In rev-vdW-DF2, 7 differences between them of over 0.2 eV (0.61 on average) were 25% off, and 100% had the right sign. So rev-vdW-DF2 missed our pass mark (0.2 eV and 25%, with differences under 50% off and 85% right in sign). Trends between faces are barely tested. No measured case had a halogen, a precursor or a large ligand, or was on Mo or a compound."], "this_network": {"fragments": 43, "steps": {"with a saddle": 62, "with no saddle on their lowest proposed path": 1}, "layers": 10}, "how_steps_are_given": "Each functional's list is the reaction energy and the barrier (electronic, in eV), and log10 of the rate constant per second at 200, 300 and 400 °C. All are for the bare face, and count from reactants that lie apart, so crowding changes them. A rate is the constant times each reactant's coverage, and a landing's is for one site at its dose's pressure. The bonds and the prefactor are rev-vdW-DF2's, and the prefactor goes with the electronic barrier at 300 °C. The lists of fastest steps rank only scissions, chosen transfers and desorption, and not additions or most other reverse steps, which may be faster.", "cycle": {"simulation": "rev-vdW-DF2's at 275 °C", "outcome": "self-limited growth, off the film's composition, with solid C favoured", "its last cycle's balance for each Ni atom, to two figures, without traces but with side reactions, which an endless supply of gas can make huge": "Ni(CH2CHCH2)2(g) + 2.3 Al(CH3)3(g) → 0.43 Ni2Al3(s) + 0.012 Ni3Al4(s) + 0.095 NiAl3(s) + 0.61 AlH(CH3)2(g) + 0.11 CH3CHCH2(g) + 1.7 C2H4(g) + 3.7 C2H2(g) + 5 H2(g) + 0.17 CH4(g)", "route": "One closed route along that cycle's net flows, for one unit of Ni2Al3. Others run beside it, so its net reaction needn't be the balance. On balance this route takes up no H2.", "net": {"reaction": "2 Ni(CH2CHCH2)2(g) + 3 Al(CH3)3(g) → Ni2Al3(s) + 21/2 C2H2(g) + 13 H2(g)", "electronic energy, and free energy at 200, 300 and 400 °C with each gas at 1 bar, in eV": {"rev-vdW-DF2": [23.51, 9.62, 7.32, 4.98], "r²SCAN+rVV10": [25.73, 11.83, 9.53, 7.2], "optB88-vdW": [23.28, 9.38, 7.09, 4.75], "RPBE": [22.82, 8.92, 6.62, 4.29]}, "agreement": "The functionals agree on the sign at 300 °C, where they differ by up to 2.91 eV, or 38% of its mean size.", "by_other_methods": {"about": "Enthalpy at 298 K, partly from measurement. The gases and the solid's free atoms are in each method, in Gaussians, with rev-vdW-DF2's vibrations. The atoms condense by their elements' measured enthalpies of sublimation (CRC Handbook, 2000), and a compound forms from its elements in rev-vdW-DF2. It has no spin–orbit coupling, whose lowering of a heavy atom would put deposition further downhill. No rate or simulation uses it. Against the tabulated enthalpies of 12 reductions of gaseous halides and oxides by H₂, the mean absolute error was 0.46 eV (20% of the mean size) in ωB97M-V, 0.55 (23%) in ωB97M(2) and 0.35 (15%) in CCSD(T). So ωB97M-V missed our pass mark (0.5 eV and 15%). On the 26 reactions by which the slabs' methods were checked, the mean absolute error was 0.72 eV (21% of the mean size) in ωB97M-V, 0.85 (25%) in ωB97M(2) and 0.32 (9.4%) in CCSD(T). On the 3 that burn ligands, the mean absolute error was 1.68 eV (2.7% of the mean size) in ωB97M-V, 1.68 (2.7%) in ωB97M(2) and 0.32 (2.1%) in CCSD(T) (on the 1 that gave a value). No scored case had Rh or Ir. The double hybrid ωB97M(2) can break down on Ni and Co complexes: it gives 4.0 eV for Ni(CO)4 → Ni + 4 CO, over twice CCSD(T)'s 1.9. No scored case had Co.", "enthalpy_at_25_°C_eV": {"CCSD(T)": 20.16, "ωB97M-V": 19.95, "ωB97M(2)": 22.92}}}, "doses": [{"dose": "Ni(CH2CHCH2)2", "sum": "2 Ni(CH2CHCH2)2(g) + 3 Al* → Ni2Al3(s) + 6 C2H2(g) + 4 H2(g)", "steps": [{"step": "Ni(CH2CHCH2)2(g) → Ni(CH2CHCH2)2*", "times": "2", "rev-vdW-DF2": [-0.97, 0.0, 3.8, 3.8, 3.8], "r²SCAN+rVV10": [-1.1, 0.0, 3.8, 3.8, 3.8], "optB88-vdW": [-0.99, 0.0, 3.8, 3.8, 3.8], "RPBE": [0.56, 0.56, -7.2, -6.0, -5.2]}, {"step": "Ni(CH2CHCH2)2* → Ni(CH2CHCH2)* + CH2CHCH2*", "times": "2", "rev-vdW-DF2": [-0.45, 0.13, 11.9, 12.2, 12.5], "r²SCAN+rVV10": [-0.48, 0.22, 10.9, 11.4, 11.7], "optB88-vdW": [-0.46, 0.04, 12.9, 13.0, 13.1], "RPBE": [-0.67, 0.0, 13.0, 13.1, 13.1], "bonds_at_the_saddle": "Ni–C 2.50 Å", "log10_prefactor": 13.3}, {"step": "Ni(CH2CHCH2)* → Ni(CH2CHCH)* + H*", "times": "2", "rev-vdW-DF2": [0.55, 1.24, 0.4, 2.4, 3.9], "r²SCAN+rVV10": [0.41, 1.19, 1.0, 2.9, 4.3], "optB88-vdW": [0.65, 1.39, -1.2, 1.1, 2.7], "RPBE": [0.95, 1.52, -2.5, 0.0, 1.8], "bonds_at_the_saddle": "C–H 1.62 Å", "log10_prefactor": 13.3}, {"step": "Ni(CH2CHCH)* → Ni* + CH2CHCH*", "times": "2", "rev-vdW-DF2": [0.49, 0.89, 3.6, 5.3, 6.4], "r²SCAN+rVV10": [0.56, 1.04, 2.0, 3.9, 5.3], "optB88-vdW": [0.48, 0.83, 4.2, 5.7, 6.8], "RPBE": [0.56, 0.87, 3.8, 5.4, 6.5], "bonds_at_the_saddle": "Ni–C 2.42 Å", "log10_prefactor": 13.1}, {"step": "CH2CHCH2* → CH2CHCH* + H*", "times": "2", "rev-vdW-DF2": [0.18, 0.87, 4.7, 6.0, 7.0], "r²SCAN+rVV10": [0.0, 0.78, 5.6, 6.8, 7.7], "optB88-vdW": [0.27, 0.97, 3.6, 5.2, 6.2], "RPBE": [0.43, 1.09, 2.3, 4.1, 5.3], "bonds_at_the_saddle": "C–H 1.79 Å", "log10_prefactor": 13.7}, {"step": "CH2CHCH* → CHCHCH* + H*", "times": "4", "rev-vdW-DF2": [0.04, 0.65, 7.4, 8.4, 9.1], "r²SCAN+rVV10": [-0.08, 0.66, 7.2, 8.3, 9.1], "optB88-vdW": [0.07, 0.68, 7.1, 8.2, 9.0], "RPBE": [0.17, 0.71, 6.7, 7.9, 8.7], "bonds_at_the_saddle": "C–H 1.83 Å", "log10_prefactor": 14.1}, {"step": "CHCHCH* → C2H2* + CH*", "times": "4", "rev-vdW-DF2": [0.06, 0.96, 3.2, 4.9, 6.1], "r²SCAN+rVV10": [0.0, 0.92, 3.6, 5.3, 6.4], "optB88-vdW": [0.09, 1.05, 2.2, 4.1, 5.4], "RPBE": [0.0, 0.91, 3.8, 5.4, 6.5], "bonds_at_the_saddle": "C–C 1.90 Å", "log10_prefactor": 13.4}, {"step": "2 CH* → C2H2*", "times": "2", "rev-vdW-DF2": [-0.52, 0.97, 2.6, 4.4, 5.7], "r²SCAN+rVV10": [-0.52, 1.05, 1.7, 3.7, 5.1], "optB88-vdW": [-0.5, 0.96, 2.7, 4.5, 5.8], "RPBE": [-0.55, 0.98, 2.5, 4.3, 5.6], "bonds_at_the_saddle": "C–C 2.20 Å", "log10_prefactor": 13.0}, {"step": "C2H2* → C2H2(g)", "times": "6", "rev-vdW-DF2": [2.15, 2.15, -5.3, -1.4, 1.3], "r²SCAN+rVV10": [2.46, 2.46, -8.5, -4.1, -1.0], "optB88-vdW": [2.06, 2.06, -4.3, -0.6, 2.0], "RPBE": [1.46, 1.46, 2.0, 4.6, 6.5], "log10_prefactor": 17.5}, {"step": "2 H* → H2*", "times": "4", "note": "Its top is the highest of several saddles.", "rev-vdW-DF2": [0.57, 0.78, 5.4, 6.9, 7.9], "r²SCAN+rVV10": [0.86, 0.87, 4.4, 6.1, 7.3], "optB88-vdW": [0.44, 0.78, 5.5, 7.0, 8.0], "RPBE": [0.36, 0.74, 5.8, 7.3, 8.3], "bonds_at_the_saddle": "H–H 1.26 Å", "log10_prefactor": 13.8}, {"step": "H2* → H2(g)", "times": "4", "rev-vdW-DF2": [0.04, 0.04, 11.8, 11.7, 11.6], "r²SCAN+rVV10": [0.04, 0.04, 11.8, 11.7, 11.6], "optB88-vdW": [0.05, 0.05, 11.6, 11.6, 11.5], "RPBE": [-0.01, 0.0, 12.3, 12.1, 11.9], "log10_prefactor": 12.0}, {"step": "Ni* → Ni(s)", "times": "2", "reaction_energy_eV": {"rev-vdW-DF2": -0.96, "r²SCAN+rVV10": -1.2, "optB88-vdW": -0.92, "RPBE": -0.87}}, {"step": "1/3 Ni(s) + Al* → 1/3 NiAl3(s)", "times": "6", "reaction_energy_eV": {"rev-vdW-DF2": -0.74, "r²SCAN+rVV10": -0.82, "optB88-vdW": -0.7, "RPBE": -0.86}}, {"step": "2/3 NiAl3(s) → 1/3 Ni2Al3(s) + Al*", "times": "3", "reaction_energy_eV": {"rev-vdW-DF2": 0.25, "r²SCAN+rVV10": 0.31, "optB88-vdW": 0.19, "RPBE": 0.4}}]}, {"dose": "Al(CH3)3", "sum": "3 Al(CH3)3(g) → 3 Al* + 9/2 C2H2(g) + 9 H2(g)", "steps": [{"step": "Al(CH3)3(g) → Al(CH3)3*", "times": "3", "rev-vdW-DF2": [-0.91, 0.0, 5.0, 4.9, 4.9], "r²SCAN+rVV10": [-1.08, 0.0, 5.0, 4.9, 4.9], "optB88-vdW": [-0.93, 0.0, 5.0, 4.9, 4.9], "RPBE": [0.05, 0.05, -0.9, -0.6, -0.3]}, {"step": "Al(CH3)3* → Al(CH3)2* + CH3*", "times": "3", "rev-vdW-DF2": [-0.11, 0.13, 11.9, 12.1, 12.2], "r²SCAN+rVV10": [-0.26, 0.06, 12.5, 12.6, 12.7], "optB88-vdW": [0.0, 0.21, 11.0, 11.4, 11.6], "RPBE": [-0.08, 0.19, 11.2, 11.6, 11.8], "bonds_at_the_saddle": "Al–C 2.90 Å", "log10_prefactor": 13.2}, {"step": "Al(CH3)2* → Al(CH3)* + CH3*", "times": "3", "rev-vdW-DF2": [0.25, 0.42, 7.2, 8.0, 8.5], "r²SCAN+rVV10": [0.08, 0.36, 7.8, 8.5, 8.9], "optB88-vdW": [0.37, 0.45, 6.8, 7.7, 8.2], "RPBE": [0.39, 0.56, 5.7, 6.7, 7.4], "bonds_at_the_saddle": "Al–C 3.01 Å", "log10_prefactor": 11.7}, {"step": "Al(CH3)* → Al* + CH3*", "times": "3", "rev-vdW-DF2": [1.26, 1.47, -3.4, -0.7, 1.2], "r²SCAN+rVV10": [1.33, 1.69, -5.6, -2.5, -0.4], "optB88-vdW": [1.33, 1.47, -3.3, -0.6, 1.3], "RPBE": [1.63, 1.81, -6.9, -3.6, -1.3], "bonds_at_the_saddle": "Al–C 3.02 Å", "log10_prefactor": 12.3}, {"step": "CH3* → CH2* + H*", "times": "9", "rev-vdW-DF2": [0.4, 0.87, 5.1, 6.5, 7.5], "r²SCAN+rVV10": [0.36, 0.89, 5.0, 6.4, 7.5], "optB88-vdW": [0.43, 0.92, 4.6, 6.1, 7.2], "RPBE": [0.53, 0.96, 4.2, 5.8, 6.9], "bonds_at_the_saddle": "C–H 1.88 Å", "log10_prefactor": 14.2}, {"step": "CH2* → CH* + H*", "times": "9", "rev-vdW-DF2": [-0.35, 0.29, 10.6, 11.1, 11.4], "r²SCAN+rVV10": [-0.42, 0.27, 10.8, 11.2, 11.5], "optB88-vdW": [-0.31, 0.34, 10.1, 10.6, 11.0], "RPBE": [-0.32, 0.3, 10.5, 11.0, 11.3], "bonds_at_the_saddle": "C–H 1.61 Å", "log10_prefactor": 13.6}, {"step": "2 CH* → C2H2*", "times": "9/2", "values": "as above"}, {"step": "C2H2* → C2H2(g)", "times": "9/2", "values": "as above"}, {"step": "2 H* → H2*", "times": "9", "values": "as above"}, {"step": "H2* → H2(g)", "times": "9", "values": "as above"}]}]}, "competing_reactions": {"fastest_steps_of_each_reactant_and_ligand": {"Ni(CH2CHCH2)2*": [{"step": "Ni(CH2CHCH2)2* → Ni(CH2CHCH2)* + CH2CHCH2*", "values": "as above"}, {"step": "Ni(CH2CHCH2)2* → Ni(CH2CHCH2)2(g)", "rev-vdW-DF2": [0.97, 0.97, 7.8, 9.5, 10.7], "r²SCAN+rVV10": [1.1, 1.1, 6.4, 8.3, 9.7], "optB88-vdW": [0.99, 0.99, 7.5, 9.3, 10.5], "RPBE": [-0.56, 0.0, 13.0, 13.1, 13.1], "log10_prefactor": 18.0}, {"step": "Ni(CH2CHCH2)2* → Ni(CH2CHCH2)(CH2CHCH)* + H*", "rev-vdW-DF2": [-0.47, 0.64, 7.4, 8.4, 9.1], "r²SCAN+rVV10": [-0.69, 0.57, 8.2, 9.1, 9.7], "optB88-vdW": [-0.31, 0.77, 6.0, 7.3, 8.2], "RPBE": [-0.46, 0.75, 6.3, 7.5, 8.4], "bonds_at_the_saddle": "C–H 1.79 Å", "log10_prefactor": 14.1}], "Al(CH3)3*": [{"step": "Al(CH3)3* → Al(CH3)2* + CH3*", "values": "as above"}, {"step": "Al(CH3)3* → Al(CH3)3(g)", "rev-vdW-DF2": [0.91, 0.91, 8.6, 10.2, 11.2], "r²SCAN+rVV10": [1.08, 1.08, 6.8, 8.6, 9.9], "optB88-vdW": [0.93, 0.93, 8.4, 10.0, 11.0], "RPBE": [-0.05, 0.0, 13.0, 13.1, 13.1], "log10_prefactor": 18.2}], "H2*": [{"step": "H2* → H2(g)", "values": "as above"}, {"step": "H2* → 2 H*", "note": "Its top is the highest of several saddles.", "rev-vdW-DF2": [-0.57, 0.21, 8.8, 9.0, 9.2], "r²SCAN+rVV10": [-0.86, 0.01, 10.9, 10.8, 10.7], "optB88-vdW": [-0.44, 0.33, 7.5, 8.0, 8.3], "RPBE": [-0.36, 0.38, 6.9, 7.5, 7.9], "bonds_at_the_saddle": "H–H 1.26 Å", "log10_prefactor": 10.9}], "CH2CHCH2*": [{"step": "CH2CHCH2* → CH2CHCH* + H*", "values": "as above"}], "CH3*": [{"step": "CH3* → CH2* + H*", "values": "as above"}, {"step": "CH3* → CH3(g)", "rev-vdW-DF2": [1.69, 1.69, -0.5, 2.4, 4.4], "r²SCAN+rVV10": [1.69, 1.69, -0.6, 2.4, 4.4], "optB88-vdW": [1.59, 1.59, 0.5, 3.3, 5.2], "RPBE": [1.12, 1.12, 5.5, 7.4, 8.7], "log10_prefactor": 17.2}]}, "the_precursor_alone": {"about": "One dose and purge of the precursor on the clean face at 400 °C, in rev-vdW-DF2's simulation.", "gases_given_off_less_taken_up_per_nm2": {"H2(g)": 7.5, "Ni(CH2CHCH2)2(g)": -1.6, "C2H2(g)": 0.59, "CH3CHCH2(g)": 0.017}, "left_on_each_nm2": {"C2*": 4.3}, "one_of_its_routes": "3/2 NiAl(s) + Ni(CH2CHCH2)2(g) → 1/2 Ni5Al3(s) + 3 C2H2(g) + 2 H2(g)", "steps": [{"step": "Ni(CH2CHCH2)2(g) → Ni(CH2CHCH2)2*", "values": "as above"}, {"step": "Ni(CH2CHCH2)2* → Ni(CH2CHCH2)* + CH2CHCH2*", "values": "as above"}, {"step": "Ni(CH2CHCH2)* → Ni(CH2CHCH)* + H*", "values": "as above"}, {"step": "Ni(CH2CHCH)* → Ni* + CH2CHCH*", "values": "as above"}, {"step": "CH2CHCH2* → CH2CHCH* + H*", "values": "as above"}, {"step": "CH2CHCH* → CHCHCH* + H*", "times": "2", "values": "as above"}, {"step": "CHCHCH* → C2H2* + CH*", "times": "2", "values": "as above"}, {"step": "2 CH* → C2H2*", "values": "as above"}, {"step": "C2H2* → C2H2(g)", "times": "3", "values": "as above"}, {"step": "2 H* → H2*", "times": "2", "values": "as above"}, {"step": "H2* → H2(g)", "times": "2", "values": "as above"}, {"step": "Ni* → Ni(s)", "values": "as above"}, {"step": "5/2 NiAl(s) → 1/2 Ni5Al3(s) + Al*", "times": "3/5", "reaction_energy_eV": {"rev-vdW-DF2": 1.19, "r²SCAN+rVV10": 1.42, "optB88-vdW": 1.12, "RPBE": 1.33}}, {"step": "2/3 Ni(s) + Al* → 1/3 Ni2Al3(s)", "times": "3/2", "reaction_energy_eV": {"rev-vdW-DF2": -1.22, "r²SCAN+rVV10": -1.33, "optB88-vdW": -1.2, "RPBE": -1.33}}, {"step": "5/9 Ni2Al3(s) → 2/9 Ni5Al3(s) + Al*", "times": "9/10", "reaction_energy_eV": {"rev-vdW-DF2": 0.91, "r²SCAN+rVV10": 1.05, "optB88-vdW": 0.9, "RPBE": 1.02}}]}, "by_thermodynamics": {"about": "Each reactant's most favourable overall reaction by itself or with the film, whatever its rate, among the calculated solids and this network's gases, by rev-vdW-DF2's free energy at 300 °C.", "Ni(CH2CHCH2)2": {"reaction": "3/2 NiAl(s) + Ni(CH2CHCH2)2(g) → 1/2 Ni5Al3(s) + 7/2 C(s) + 5/2 CH4(g)", "electronic energy, and free energy at 200, 300 and 400 °C with each gas at 1 bar, in eV": {"rev-vdW-DF2": [-4.17, -4.91, -5.05, -5.19], "r²SCAN+rVV10": [-4.21, -4.95, -5.09, -5.23], "optB88-vdW": [-4.21, -4.95, -5.1, -5.23], "RPBE": [-3.55, -4.29, -4.43, -4.57]}, "agreement": "The functionals agree on the sign at 300 °C, where they differ by up to 0.67 eV, or 14% of its mean size."}, "Al(CH3)3": {"reaction": "2 NiAl(s) + Al(CH3)3(g) → Ni2Al3(s) + 3/4 C(s) + 9/4 CH4(g)", "electronic energy, and free energy at 200, 300 and 400 °C with each gas at 1 bar, in eV": {"rev-vdW-DF2": [-1.76, -2.04, -2.1, -2.16], "r²SCAN+rVV10": [-1.78, -2.06, -2.12, -2.18], "optB88-vdW": [-1.71, -1.98, -2.04, -2.1], "RPBE": [-1.58, -1.86, -1.92, -1.98]}, "agreement": "The functionals agree on the sign at 300 °C, where they differ by up to 0.20 eV, or 10% of its mean size."}, "H2": "none"}, "decomposition_in_the_gas": {"method": "Single points in Gaussian bases in our DFT code, on PBE0-D3(BJ) structures, for the single steps that a search with the learned potential OrbMol-v2 found likeliest. Saddles have transition-state theory's rates, and bonds that break without one a ceiling, from rejoining at every collision. The rates are for 10 Pa of the vapour in 100 Pa of N2, and are forward ones alone, so less is lost where the products rejoin. Surfaces, chains and routes of several steps aren't counted, and can be far faster. Against 5 measured rates of silanes' and aluminium alkyls' eliminations at high pressure, the rates were off by a mean factor of 18.1 in ωB97M-V, 19.8 in PBE0-D3(BJ) and 86.0 in r²SCAN-D4. As free-energy barriers, in ωB97M-V, 8 differences between them of over 0.2 eV (0.68 on average) were 29% off, and 100% had the right sign. So ωB97M-V missed our pass mark (tenfold, with differences under 50% off and 85% right in sign). No transition metal's rate was checked, nor the slowing at low pressure. These rates aren't in the simulation.", "Ni(CH2CHCH2)2": {"fastest_at_400_°C": "Ni(CH2CHCH2)2 → Ni + CH2CHCH2CH2CHCH2", "doubts": ["Some of these results are doubtful; see the notes after them."], "log10 of a ceiling on the calculated channels' forward rate per second at 200, 300 and 400 °C": {"ωB97M-V": [-9.1, -4.5, -1.2], "PBE0-D3(BJ)": [-11.0, -6.0, -2.5], "r²SCAN-D4": [-18.6, -11.8, -7.0], "ωB97M(2)": [-25.7, -17.7, -12.1], "CCSD(T)": [-18.4, -12.1, -7.7]}, "notes_on_the_results": {"doubts": ["The fastest channel, Ni(CH2CHCH2)2 → Ni + CH2CHCH2CH2CHCH2, needs a change of spin, so its real rate may be lower by many powers of ten.", "ωB97M-V's energy of Ni(CH2CHCH2)2 → Ni + CH2CHCH2CH2CHCH2 is 84 kJ/mol below CCSD(T)'s 334 (both electronic), so the main value is unsure.", "The energy of Ni(CH2CHCH2)2 → Ni + CH2CHCH2CH2CHCH2 by ωB97M(2) lies 66 kJ/mol outside the other functionals' 250 to 357 (all electronic). Either side may be wrong."]}}, "Al(CH3)3": {"fastest_at_400_°C": "Al(CH3)3 → Al(CH3)2 + CH3", "log10 of a ceiling on the calculated channels' forward rate per second at 200, 300 and 400 °C": {"ωB97M-V": [-21.6, -14.8, -9.9], "PBE0-D3(BJ)": [-18.9, -12.6, -8.1], "r²SCAN-D4": [-17.6, -11.4, -7.1], "ωB97M(2)": [-21.1, -14.3, -9.6], "CCSD(T)": [-20.3, -13.7, -9.0]}}, "H2": {"fastest_at_400_°C": "H2 → 2 H", "log10 of a ceiling on the calculated channels' forward rate per second at 200, 300 and 400 °C": {"ωB97M-V": [-39.8, -31.6, -25.8], "PBE0-D3(BJ)": [-38.0, -30.1, -24.5], "r²SCAN-D4": [-39.4, -31.3, -25.6], "ωB97M(2)": [-39.8, -31.6, -25.8], "CCSD(T)": [-40.2, -31.9, -26.1]}}}}, "simulated_growth": {"about": "Simulated every 25 °C. Growth is the metal's atoms a nm² in the last cycle, and counts from 0.15. It's unlimited, as in chemical vapour deposition, if it's over 30 or if a dose of the precursor by itself still deposits over a quarter as much after 200 to 1,900 s of it, on the shared steps, which lack any traps or routes that this cycle's add. That deposit may then still be changing, by tenfold or more. What one reactant deposits otherwise is named at about that share, and etching is a net loss of the metal. Such rates assume an endless supply of gas. Self-limited growth needn't be saturated, since the cycle may clear the residues that stop a reactant by itself. A window is where growth is self-limited, the metal's share of the deposit is within 9 at.% of the film's, the precursor doesn't go on depositing with its residues, and no foreign solid is named. One is named only if it's favoured at the end of every dose (in unlimited growth, of the precursor's), among the elements and the incomplete set of compounds, nearly all binary, that were calculated. The face also has to hold over one atom a nm² of each of its foreign elements, even if only in whole ligands, so a solid may be favoured within a window too. Of several, the one that gains most for each of its atoms is named, though another may be more stable. Wherever growth passed those tests as self-limited, up to five cycles were also run with the precursor's dose 100 times as long, and likewise with that of any co-reactant with Al or Zn. The precursor's part of a deposit is its metal, and that co-reactant's is all the rest. Unless that part was then under 4.5 atoms a nm², or under 7.5 times the usual growth, whole runs followed with the dose 10 and 100 times as long, and one that swings gives its mean. A rise from one length to the next is steep if each usual dose's length adds over 0.15 atoms a nm², and over a quarter of the usual growth. Growth doesn't count as self-limited where that part passes 45 atoms a nm² (80 for the precursor on a metal, with a co-reactant of Si or B, or with one of Al or Zn where the precursor alone deposits under 0.15) with or after a steep rise, even if it then levels off. Where the hundredfold dose gave under 45, but over 13.5 and over 22.5 times the usual growth, a dose 1,000 times as long was run too, which counts only if its own rise is steep. All those runs start from the clean face, which a longer dose can poison sooner, so a rise can be missed. The amounts are given up to 400 °C, and not for the further runs. All four functionals put every checked deposition from a halide, a carbonyl or RuO4 too far uphill, by about half of its enthalpy's mean size, so a lack of growth, or etching, may be false even where they agree.", "doubt": "Any metal from the precursor by itself grows at this compound face's rates, though it would soon cover the face, so such growth may be false. The precursor's carbon has no sink in the model's main runs, so any that stays shuts the face, and limits the growth by assumption. A lack of deposition by the precursor alone, or a window's upper end, is therefore no sign that it's stable. In the other limit, if its carbon can also become graphite with no barrier, which may be too easy, the precursor alone first goes on depositing at 150 °C in rev-vdW-DF2. Only bare C atoms and chains become graphite, so any other fragments can jam the face, and delay that by over 100 K. In rev-vdW-DF2 at 325 and 400 °C a dose converts or removes nearly all of the main solid in the one layer within reach, so with a deeper reach it might go on.", "rev-vdW-DF2": {"outcomes": {"50 to 100 °C": "no growth of NiAl, with solid C favoured", "125 °C": "self-limited growth, off the film's composition, with solid C favoured", "150 to 250 °C": "self-limited growth, with solid C favoured", "275 to 300 °C": "self-limited growth, off the film's composition, with solid C favoured", "325 °C": "self-limited growth, off the film's composition, with solid C favoured; a dose converts or removes nearly all of the main solid within reach, so the amounts may depend on that assumed depth; the precursor by itself deposits more if its residues can form Ni3C (which is unstable to its elements at 300 °C, and so stands for an impure film)", "350 °C": "self-limited growth, off the film's composition, with solid C favoured; the precursor by itself deposits more if its residues can form Ni3C (which is unstable to its elements at 300 °C, and so stands for an impure film)", "375 °C": "self-limited growth, off the film's composition, with solid C favoured", "400 to 425 °C": "growth, off the film's composition, with solid C favoured; a dose converts or removes nearly all of the main solid within reach, so the amounts may depend on that assumed depth; the deposit rises steeply with a longer dose of Al(CH3)3, to several layers", "450 °C": "growth, off the film's composition, with solid C favoured; the deposit rises steeply with a longer dose of Al(CH3)3, to several layers", "475 °C": "growth, off the film's composition; the deposit rises steeply with a longer dose of Al(CH3)3, to several layers", "500 °C": "growth, off the film's composition; a dose converts or removes nearly all of the main solid within reach, so the amounts may depend on that assumed depth; the deposit rises steeply with a longer dose of Al(CH3)3, to several layers", "525 to 650 °C": "the cycles deposit an excess of the co-reactant's metal, off the film's composition"}, "°C": [100, 150, 200, 250, 300, 350, 400], "Ni in a cycle": [0.09, 0.38, 0.91, 1.8, 2.0, 2.0], "Al in a cycle": [0.013, 0.38, 0.93, 2.0, 3.7, 4.5], "Ni from the precursor alone, with no sink for its carbon": [0.011, 0, 0.0064, 0.067, 0.32, 0, 0], "the same if its residues can form solids": [0.011, 0, 0.0069, 0.086, 0.51, 0.75, 0], "Ni from the precursor alone, if its residues can form solids, and its carbon graphite, with no barrier": [0.011, 0.25, 3.2, 39, 420, 3300, 17000], "atoms from Al(CH3)3 alone, in one dose after a long exposure of the clean face": [0, 0, 0.012, 0.063, 0.47, 0.084, 0.034], "atoms a nm² in a cycle with longer doses of Ni(CH2CHCH2)2": {"275 °C": {"times as long": [1, 10, 100], "Ni": [1.9, 4.2, 18], "Al": [3.1, 5.6, 9.8]}, "300 °C": {"times as long": [1, 10, 100], "Ni": [6.4, 34], "Al": [9.8, 19]}}, "atoms a nm² in a cycle with longer doses of Al(CH3)3": {"275 °C": {"times as long": [1, 10, 100], "Ni": [1.9, 1.8, 1.8], "Al": [3.1, 5.0, 16]}, "300 °C": {"times as long": [1, 10, 100], "Ni": [2.0, 2.0], "Al": [7.5, 36]}, "375 °C": {"times as long": [1, 10, 100], "Ni": [1.9, 1.8, 1.8], "Al": [3.3, 5.5, 26]}, "400 °C": {"times as long": [1, 10, 100], "Ni": [2.0, 1.9, 1.9], "Al": [4.5, 8.7, 66]}}, "C left in broken ligands by its first dose": [6.4, 7.8, 8.6, 8.6, 8.6, 8.6, 8.6], "at_100_°C_where_the_cycles_give_no_growth": {"left_on_each_nm2": {"Al(CH3)*": 6.4, "Ni(CH2CHCH2)*": 3.1, "C2H2*": 0.39}, "most_limiting_step": "Ni(CH2CHCH)* → Ni* + CH2CHCH*, in the dose and purge of Al(CH3)3. Its barrier on the bare face is 0.89 eV. Made ten times faster both ways, it raises the growth a few cycles later from 0.09 to 0.16, the most of 10 tried that pile up no residue. Over the last 20 of 200 more cycles the mean growth is 0.15 with that haste, and 0.093 without. It makes a bare adatom, which real growth may not need."}}, "r²SCAN+rVV10": {"outcomes": {"50 to 125 °C": "no growth of NiAl, with solid C favoured", "150 to 300 °C": "self-limited growth, with solid C favoured", "325 to 350 °C": "self-limited growth, off the film's composition, with solid C favoured", "375 °C": "growth, off the film's composition, with solid C favoured; a dose converts or removes nearly all of the main solid within reach, so the amounts may depend on that assumed depth; the deposit rises steeply with a longer dose of Al(CH3)3, to several layers", "400 to 450 °C": "growth, off the film's composition, with solid C favoured; the deposit rises steeply with a longer dose of Al(CH3)3, to several layers", "475 °C": "growth, off the film's composition, with solid C favoured; the co-reactant by itself, from the clean face, goes on depositing its own metal", "500 to 525 °C": "the cycles deposit an excess of the co-reactant's metal, off the film's composition, with solid C favoured; the co-reactant by itself, from the clean face, goes on depositing its own metal", "550 to 625 °C": "the cycles deposit an excess of the co-reactant's metal, off the film's composition; the co-reactant by itself, from the clean face, goes on depositing its own metal", "650 °C": "the cycles deposit an excess of the co-reactant's metal, off the film's composition"}, "°C": [100, 150, 200, 250, 300, 350, 400], "Ni in a cycle": [0.019, 0.28, 1.5, 2.0, 1.9, 1.7, 1.7], "Al in a cycle": [0, 0.22, 1.5, 2.4, 3.2, 4.4], "Ni from the precursor alone, with no sink for its carbon": [0, 0, 0, 0, 0, 0, 0], "Ni from the precursor alone, if its residues can form solids, and its carbon graphite, with no barrier": [0, 0.27, 24, 280, 2400, 14000], "atoms from Al(CH3)3 alone, in one dose after a long exposure of the clean face": [0, 0, 0, 0, 0.028, 0.19, 0.07], "atoms a nm² in a cycle with longer doses of Al(CH3)3": {"350 °C": {"times as long": [1, 10, 100], "Ni": [1.7, 1.7, 1.7], "Al": [3.2, 4.6, 22]}, "375 °C": {"times as long": [1, 10, 100], "Ni": [1.7, 1.6, 1.6], "Al": [3.5, 7.7, 56]}, "400 °C": {"times as long": [1, 10, 100], "Ni": [1.7, 1.7, 1.7], "Al": [4.4, 16, 130]}}, "C left in broken ligands by its first dose": [6.3, 6.8, 11, 8.6, 8.6, 8.6, 8.6], "at_125_°C_where_the_cycles_give_no_growth": {"left_on_each_nm2": {"Al(CH3)*": 7.6, "C2H2*": 2.3, "Ni(CH2CHCH2)*": 1.4, "CHC*": 0.1}, "most_limiting_step": "None was confirmed. Making Ni(CH2CHCH)* → Ni* + CH2CHCH* ten times faster both ways raises the growth a few cycles later from 0.14 to 0.21, the most of 27 tried that pile up no residue, but that gain fades. Over the last 20 of 200 more cycles the mean growth is 0.19 with that haste, and 0.14 without. No other step was followed so long."}}, "optB88-vdW": {"outcomes": {"50 to 125 °C": "no growth of NiAl, with solid C favoured", "150 to 250 °C": "self-limited growth, with solid C favoured", "275 °C": "self-limited growth, with solid C favoured; a dose converts or removes nearly all of the main solid within reach, so the amounts may depend on that assumed depth", "300 °C": "self-limited growth, off the film's composition, with solid C favoured", "325 to 350 °C": "self-limited growth, off the film's composition, with solid C favoured; the precursor by itself deposits more if its residues can form Ni3C (which is unstable to its elements at 300 °C, and so stands for an impure film)", "375 to 400 °C": "self-limited growth, off the film's composition, with solid C favoured", "425 °C": "growth, off the film's composition, with solid C favoured; a dose converts or removes nearly all of the main solid within reach, so the amounts may depend on that assumed depth; the co-reactant by itself, from the clean face, goes on depositing its own metal", "450 to 500 °C": "growth, off the film's composition, with solid C favoured; a dose converts or removes nearly all of the main solid within reach, so the amounts may depend on that assumed depth; the deposit rises steeply with a longer dose of Al(CH3)3, to several layers", "525 °C": "growth, off the film's composition; the deposit rises steeply with a longer dose of Al(CH3)3, to several layers", "550 to 650 °C": "the cycles deposit an excess of the co-reactant's metal, off the film's composition; a dose converts or removes nearly all of the main solid within reach, so the amounts may depend on that assumed depth"}, "°C": [100, 150, 200, 250, 300, 350, 400], "Ni in a cycle": [0, 0.18, 0.28, 2.2, 4.0], "Al in a cycle": [0, 0.19, 0.29, 2.6, 7.2, 5.9], "Ni from the precursor alone, with no sink for its carbon": [0, 0.024, 0.019, 0.051, 0.52, 0, 0], "the same if its residues can form solids": [0, 0.024, 0.019, 0.065, 0.99, 3.7, 0], "Ni from the precursor alone, if its residues can form solids, and its carbon graphite, with no barrier": [0, 0.052, 1.5, 12, 110, 810, 3600], "atoms from Al(CH3)3 alone, in one dose after a long exposure of the clean face": [0, 0, 0, 0, 0.026, 0.067, 0.043], "atoms a nm² in a cycle with longer doses of Ni(CH2CHCH2)2": {"275 °C": {"times as long": [1, 10, 100], "Ni": [3.5, 6.0, 34], "Al": [4.7, 7.3, 8.9]}, "300 °C": {"times as long": [1, 10, 100], "Ni": [9.3, 65], "Al": [7.2, 14, 21]}, "325 °C": {"times as long": [1, 10, 100], "Ni": [5.4, 11, 64], "Al": [8.1, 17, 59]}}, "atoms a nm² in a cycle with longer doses of Al(CH3)3": {"400 °C": {"times as long": [1, 10, 100], "Ni": [2.5, 2.5], "Al": [8.3, 47]}}, "C left in broken ligands by its first dose": [5.2, 5.1, 6.2, 8.5, 8.5, 8.6, 8.6], "at_125_°C_where_the_cycles_give_no_growth": {"left_on_each_nm2": {"Al(CH3)*": 6.1, "Ni(CH2CHCH2)*": 3.2, "C2H2*": 0.53}, "most_limiting_step": "Ni(CH2CHCH2)* → Ni(CH2CHCH)* + H*, in the dose and purge of Al(CH3)3. Its barrier on the bare face is 1.39 eV. Made ten times faster both ways, it raises the growth a few cycles later from 0.038 to 0.15, the most of 31 tried that pile up no residue. Over the last 20 of 200 more cycles the mean growth is 0.13 with that haste, and 0.038 without."}}, "RPBE": {"outcomes": {"50 to 150 °C": "no growth of NiAl", "175 to 375 °C": "no growth of NiAl, with solid C favoured", "400 to 425 °C": "the cycles deposit an excess of the co-reactant's metal, with solid C favoured", "450 °C": "the cycles deposit an excess of the co-reactant's metal", "475 to 650 °C": "the cycles deposit an excess of the co-reactant's metal; the co-reactant by itself, from the clean face, goes on depositing its own metal"}, "°C": [100, 150, 200, 250, 300, 350, 400], "Ni in a cycle": [0, 0, 0, 0, 0, 0, 0], "Al in a cycle": [0, 0, 0, 0.0055, 0, 0.3, 1.1], "Ni from the precursor alone, with no sink for its carbon": [0, 0, 0, 0, 0, 0, 0], "Ni from the precursor alone, if its residues can form solids, and its carbon graphite, with no barrier": [0, 0, 0, 0, 0, 0, 0], "atoms from Al(CH3)3 alone, in one dose after a long exposure of the clean face": [0, 0, 0, 0, 0.013, 0.033, 0.061], "still_changing_in_the_last_cycle": "325 °C", "C left in broken ligands by its first dose": [0, 0, 0, 0, 0, 0, 0], "at_375_°C_where_the_cycles_give_no_growth": {"left_on_each_nm2": {"Al*": 13, "Al(CH3)*": 4.1}, "most_limiting_step": "Ni(CH2CHCH2)2* → Ni(CH2CHCH2)* + CH2CHCH2*, in the dose and purge of Ni(CH2CHCH2)2. Its barrier on the bare face is 0.00 eV. Made ten times faster both ways, it raises the growth a few cycles later from 6.2e-05 to 0.00011, the most of 39 tried that pile up no residue. Over the last 20 of 200 more cycles the mean growth is 0.00011 with that haste, and 6.2e-05 without."}}, "rev-vdW-DF2, if every adsorbate crowds every other": {"50 to 150 °C": "no growth of NiAl, with solid C favoured", "175 °C": "self-limited growth, off the film's composition, with solid C favoured", "200 °C": "self-limited growth, with solid C favoured", "225 to 275 °C": "unlimited growth, with solid C favoured", "300 °C": "unlimited growth, with solid C favoured; a dose converts or removes nearly all of the main solid within reach, so the amounts may depend on that assumed depth", "325 to 375 °C": "unlimited growth, with solid C favoured", "400 to 425 °C": "unlimited growth, off the film's composition, with solid C favoured", "450 to 550 °C": "unlimited growth, off the film's composition, with solid C favoured; the precursor by itself deposits more if its residues can form Ni3C (which is unstable to its elements at 300 °C, and so stands for an impure film)", "575 to 600 °C": "unlimited growth, off the film's composition, with solid C favoured; a dose converts or removes nearly all of the main solid within reach, so the amounts may depend on that assumed depth; the precursor by itself deposits more if its residues can form Ni3C (which is unstable to its elements at 300 °C, and so stands for an impure film)", "625 to 650 °C": "unlimited growth, with solid C favoured; a dose converts or removes nearly all of the main solid within reach, so the amounts may depend on that assumed depth; the precursor by itself deposits more if its residues can form Ni3C (which is unstable to its elements at 300 °C, and so stands for an impure film)"}}, "one_simulated_cycle": {"about": "Cycle 33 of rev-vdW-DF2's simulation at 275 °C, on each nm². Only the largest amounts are given.", "doses": [{"dose": "Ni(CH2CHCH2)2", "gases_given_off_less_taken_up": {"H2(g)": 7.4, "Ni(CH2CHCH2)2(g)": -1.9, "C2H2(g)": 1.8, "CH3CHCH2(g)": 0.038, "Al(CH2CHCH2)(CH3)2(g)": 0.02, "Al(CH3)3(g)": 0.012}, "left_after_its_purge": {"Al*": 11, "Al(CH3)*": 6.3, "C2*": 4.3, "Al(CH2CHCH2)*": 0.054}, "change_in_solids": {"Ni2Al3(s)": 0.83, "NiAl3(s)": -0.53, "Ni3Al4(s)": 0.23, "NiAl(s)": 0.063, "Al(s)": -0.024}}, {"dose": "Al(CH3)3", "gases_given_off_less_taken_up": {"H2(g)": 9.7, "C2H2(g)": 5.1, "Al(CH3)3(g)": -4.3, "AlH(CH3)2(g)": 0.94, "CH3(g)": 0.07, "Al(CH2CHCH2)(CH3)2(g)": 0.053, "CH4(g)": 0.011}, "left_after_its_purge": {"Al*": 13, "Al(CH3)*": 7.0, "C2*": 4.3}, "change_in_solids": {"NiAl3(s)": 0.43, "Ni3Al4(s)": -0.2, "Ni2Al3(s)": 0.11, "NiAl(s)": -0.061, "Al(s)": 0.025}}, {"dose": "H2", "gases_given_off_less_taken_up": {"H2(g)": -7.6, "C2H4(g)": 3.2, "CH4(g)": 0.32, "AlH(CH3)2(g)": 0.2, "C2H2(g)": 0.19, "CH3CHCH2(g)": 0.17, "C2H6(g)": 0.017}, "left_after_its_purge": {"Al*": 13, "Al(CH3)*": 6.4, "C2*": 0.5, "C*": 0.12}, "change_in_solids": {"NiAl3(s)": 0.27, "Ni2Al3(s)": -0.13}}]}, "simulated_window_up_to_400_°C": {"rev-vdW-DF2": "none", "r²SCAN+rVV10": "none", "optB88-vdW": "none", "RPBE": "none", "agreement": "No functional has one.", "rev-vdW-DF2, if every adsorbate crowds every other": "none", "self-limited growth, without the window's other conditions": {"rev-vdW-DF2": "125 to 375 °C", "r²SCAN+rVV10": "150 to 350 °C", "optB88-vdW": "150 to 400 °C", "RPBE": "none"}}}